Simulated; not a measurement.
{"formula": "TiNi4Rh", "space_group": "P6/mmm", "property": "relaxed structure and formation energy", "method": {"name": "r²SCAN", "program": "dft", "known_error": "On magnetic metals in our tests, it missed measured formation enthalpies by 0.08 eV per atom and volumes by 2% on average. Its competing phases and elements may have used any of our builds. Put on one zero, their energies agreed within 0.13 meV per atom in nine of ten, but about one magnetic run in fifty ended in another state."}, "notes": ["A learned potential took the relaxation's first steps, and DFT finished it. No distortion of lower symmetry was looked for, except any that an order of spins or orbitals brings, so the crystal may be unstable against one.", "The hull is built from a list of measured and predicted phases of these elements, in the same method. Most of those were relaxed by a learned potential and then loosely by DFT, which in a few left the potential's cell as it was.", "In our tests the cohesive energies of 22 transition metals missed by 0.4 eV per atom on average, and a compound carries its elements' errors in proportion.", "The states at the Fermi level are averaged over about 0.1 eV.", "The formation energy is relative to ω-Ti (lower in r²SCAN than its usual form), ferromagnetic fcc Ni and fcc Rh.", "Our list of phases has no other structure of this formula, so none was compared."], "caution": "Some of these results are doubtful; see the notes after them.", "values": {"formation_energy_eV_per_atom": -0.287, "energy_above_hull_meV_per_atom": 84, "cohesive_energy_eV_per_atom": 5.08, "band_gap_eV": 0.0, "states_at_fermi_level_per_eV_per_atom": 0.88, "unenhanced_sommerfeld_coefficient_mJ_per_K2_per_mol_of_atoms": 2.09, "density_g_per_cm3": 9.05, "volume_Å3_per_atom": 11.79, "magnetic_order": "ferromagnetic", "kind_of_order_is_decided_in_this_method": true, "net_moment_μB_per_formula_unit": 1.43, "dimensions_of_bonding": 3, "is_polar": false, "nearest_neighbours_Å": {"Ni–Ni": 2.34, "Ti–Rh": 2.49}, "neighbours": {"Ti": "2 Rh at 2.49 Å and 12 Ni at 2.66 Å", "Ni": "5 Ni (3 at 2.34, 1 at 2.45 and 1 at 2.53 Å), 3 Rh at 2.64 Å and 3 Ti at 2.66 Å", "Rh": "2 Ti at 2.49 Å and 12 Ni at 2.64 Å"}, "lowest_mixture_of_other_formulas": [{"formula": "TiNi2Rh", "space_group": "P4/mmm", "share_of_atoms": 0.667, "formation_energy_eV_per_atom": -0.556, "structure_is_from": "Alexandria"}, {"formula": "Ni", "share_of_atoms": 0.333}], "energy_above_that_mixture_meV_per_atom": 84}, "structure": {"cell": {"a": 4.047, "c": 4.985}, "sites": [["Ti", "1a", 0, 0, 0], ["Ni", "4h", "1/3", "2/3", 0.2541], ["Rh", "1b", 0, 0, 0.5]], "relaxed_in": "r²SCAN", "before_relaxation": {"source": "a calculated one from the Alexandria database", "space_group": "P6/mmm", "cell": {"a": 4.088, "c": 5.029}, "sites": [["Ti", "1a", 0, 0, 0], ["Ni", "4h", "1/3", "2/3", 0.2534], ["Rh", "1b", 0, 0, 0.5]]}}, "notes_on_the_results": {"notes": ["DFT often gives a metal weak moments that the real one lacks, so this one's may not be real."]}, "run_times": {"relaxation_and_ground_state": ["The learned potential PET-OMat, first guess at the structure, which DFT may not use (6 atoms): 7 s on 4 vCPUs (AMD EPYC).", "r²SCAN single point, 12 runs: from 8 s (6 atoms, 180 k-points, spin-polarised) to 34 s (12 atoms, 400 k-points, spin-polarised, light settings) on 4 vCPUs (AMD EPYC), summing to 3.5 min.", "r²SCAN single point, 6 runs (12 atoms, spin-polarised): from 6 s (400 k-points, light settings) to 14 s (720 k-points) on 16 vCPUs (AMD EPYC), summing to 55 s.", "r²SCAN relaxation (6 atoms, 648 k-points, spin-polarised, 5 steps): 21 s on 4 vCPUs (AMD EPYC).", "r²SCAN relaxation, 2 runs (spin-polarised): 12 s (6 atoms, 1,440 k-points, 4 steps) and 13 s (12 atoms, 324 k-points, 5 steps) on 16 vCPUs (AMD EPYC).", "r²SCAN relaxation (12 atoms, 720 k-points, spin-polarised, 4 steps): 98 s on 16 vCPUs (AMD EPYC).", "r²SCAN single point with band energies (6 atoms, 1,440 k-points, bands at 228 k-points, spin-polarised): 11 s on 16 vCPUs (AMD EPYC).", "Together these used 66 vCPU-minutes."]}}